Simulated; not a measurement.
{"formula": "Ba2InMoO6", "space_group": "I4/mmm", "property": "dielectric response", "method": {"name": "r²SCAN+U (U = 2.7 eV on Mo) finite displacements for the vibrations and the Born charges, by forces and Berry phases, and HSE06 perturbation theory for the electronic permittivity, at 0 K, in its magnetic order and averaged over that order's domains", "program": "dft", "known_error": "In our tests of this method on magnetic insulators in which HSE06 gave a value, most of them with a U, the electronic permittivity was typically 5% from the measured one (12 crystals, whose mean errors reached 10%), and the static one typically 7% (15, many measured at room temperature, whose mean errors reached 21%), but no tested crystal had a moment on a 4d or 5d metal."}, "notes": ["Perturbation theory here doesn't take r²SCAN with spin, so the electronic permittivity is HSE06's, on the same structure.", "The indices and the reflectance, at normal incidence, hold well below the gap and above the vibrations, and the polarisability is by Clausius and Mossotti's relation. A single permittivity is a mean over directions, and the single index and the reflectance follow from the mean electronic permittivity. The principal indices are listed lowest first, and the birefringence is their spread.", "Tensors have x along a and y in the plane of a and b, and a Born tensor is that of the atom at its site's listed position, with a row for each direction of the field. An element's sites are numbered in the structure's order.", "The listed frequencies are harmonic, at Γ and transverse, with each degenerate set given once. Stability away from Γ wasn't calculated.", "The remaining notes are on the crystal's structure and ground state.", "The gap in r²SCAN+U may be too narrow, but a U on Mo or W can also open a gap in a crystal that is really a metal.", "r²SCAN+U can choose the wrong magnetic order, or give one to a crystal that really has none.", "A U can give moments to a compound with one d electron that really has none, as it does the metal SrVO₃, and VO₂, whose ions really pair."], "caution": "Some of these results are doubtful; see the notes after them.", "structure": {"cell": {"a": 5.887, "c": 8.165}, "sites": [["Ba", "4d", 0, 0.5, 0.25], ["In", "2a", 0, 0, 0], ["Mo", "2b", 0, 0, 0.5], ["O", "4e", 0, 0, 0.2667], ["O", "8h", 0.2579, 0.2579, 0]], "relaxed_in": "r²SCAN+U (U = 2.7 eV on Mo)", "starting_structure": "a calculated one from the Alexandria database"}, "values": {"static_permittivity": 26.4, "electronic_permittivity": 4.6, "ionic_permittivity": 21.8, "refractive_index": 2.14, "principal_refractive_indices": [2.138, 2.138, 2.154], "birefringence": 0.016, "reflectance_below_the_gap": 0.132, "electronic_polarisability_Å3_per_formula_unit": 18.4, "static_permittivity_tensor": [[24.3, 0, 0], [0, 24.3, 0], [0, 0, 30.7]], "electronic_permittivity_tensor": [[4.57, 0, 0], [0, 4.57, 0], [0, 0, 4.64]], "born_charges_e": [{"site": "Ba", "mean": 2.77, "tensor": [[2.72, 0, 0], [0, 2.72, 0], [0, 0, 2.88]]}, {"site": "In", "mean": 4.38, "tensor": [[4.34, 0, 0], [0, 4.34, 0], [0, 0, 4.45]]}, {"site": "Mo", "mean": 6.4, "tensor": [[6.09, 0, 0], [0, 6.09, 0], [0, 0, 7.03]]}, {"site": "O1", "mean": -2.81, "tensor": [[-1.9, 0, 0], [0, -1.9, 0], [0, 0, -4.64]]}, {"site": "O2", "mean": -2.67, "tensor": [[-3.02, -1.19, 0], [-1.19, -3.02, 0], [0, 0, -1.98]]}], "infrared_active_frequencies_cm-1": [115, 125, 202, 215, 228, 309, 315, 549, 593], "permittivity_that_each_adds": [3.16, 4.43, 4.12, 5.34, 0.37, 1.85, 0.71, 1.18, 0.69], "other_optical_frequencies_cm-1": [62, 72, 108, 111, 223, 323, 337, 527, 527, 799], "highest_polar_longitudinal_frequency_cm-1": 766}, "ground_state": {"method": "r²SCAN+U", "program": "dft", "energy_above_hull_meV_per_atom": 0, "magnetic_order": "antiferromagnetic"}, "notes_on_the_results": {"notes": ["Of the 21.8 that the ions add to the mean permittivity, 5.34 comes from the vibration at 215 cm⁻¹ (kinetic energy 63% O and 37% In), 4.43 from that at 125 cm⁻¹ (52% Ba, 20% O, 16% In and 12% Mo) and 4.12 from that at 202 cm⁻¹ (55% In and 44% O). The lowest vibration that adds 0.1 or more is at 115 cm⁻¹ (52% Ba, 21% O, 14% In and 13% Mo), and adds 3.16. The polar vibrations' mean frequency, weighted by what each adds and taken over inverse squares, is 167 cm⁻¹.", "The lowest optical vibration's kinetic energy is 100% O, and the highest one's 100% O.", "Where the gap without exact exchange is narrow or closed, as it is here, HSE06's electronic permittivity can be far off.", "The structure's symmetry forbids piezoelectricity.", "For comparison, the crystal was relaxed again and calculated wholly in PBEsol, with a U of 4.38 eV on Mo. Its volume there is 1.5% smaller. Its gap on the k-mesh is then 1.09 eV. That gives a mean electronic permittivity of 5.25 and no firm static one, with the lowest vibration at 47i cm⁻¹. That relaxation, and any run in PBEsol with phonons or Berry phases, count in this record's times, but not in its values."]}, "run_times": {"this_property": ["r²SCAN+U finite-difference Γ-point phonons with their ground state (20 atoms, 96 k-points, spin-polarised): 8.8 min on 16 vCPUs (Intel Xeon).", "r²SCAN+U single point with Berry-phase polarisation, 16 runs (20 atoms, 245 k-points, spin-polarised): 15 s to 2.6 min each on 16 vCPUs (Intel Xeon), summing to 18 min.", "HSE06 single point (20 atoms, 32 k-points, spin-polarised): 1.8 min on 16 vCPUs (AMD EPYC).", "HSE06 DFPT permittivity and Born charges with their ground state (20 atoms, 32 k-points, further k-points of its own for the field's response, spin-polarised): 9.9 min on 32 vCPUs (Intel Xeon).", "PBEsol+U single point, 4 runs (20 atoms, 32 k-points, spin-polarised): from 11 s (light settings) to 16 s on 4 vCPUs (AMD EPYC), summing to 52 s.", "PBEsol+U search for the lowest filling of the orbitals, 2 runs (20 atoms, 8 k-points, spin-polarised, light settings): 9 to 33 s each on 4 vCPUs (AMD EPYC).", "PBEsol+U relaxation, 2 runs (20 atoms, spin-polarised): 15 s (32 k-points, 8 steps) and 17 s (150 k-points, 2 steps) on 16 vCPUs (AMD EPYC).", "PBEsol+U single point with band energies, 2 runs (20 atoms, 150 k-points, spin-polarised): 16 s (bands at 15 k-points) and 18 s (bands at 59 k-points) on 16 vCPUs (AMD EPYC).", "PBEsol+U DFPT Γ-point phonons, permittivity and Born charges with their ground state (20 atoms, 108 k-points, further k-points of its own for the field's response, spin-polarised): 3.4 min on 16 vCPUs (Intel Xeon).", "Together these used 14 vCPU-hours."]}}